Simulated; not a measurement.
{"material": "amorphous Lu₀.₆Sr₀.₄O₀.₇₉N₀.₃₄ on GaN", "family": "amorphous insulators on GaN and silicon carbide", "design": {"channel": "GaN", "host": "Lu", "guest": "Sr", "share": 0.4, "nitrogen": 0.3}, "what": "one periodic stack of amorphous Lu₀.₆Sr₀.₄O₀.₇₉N₀.₃₄ and GaN(0001), with two interfaces", "formula": "Ga120Lu30Sr20H18N140O44", "method": "Quenched from the melt with the learned potential PET-MAD, and partly relaxed in r²SCAN with the channel's inner planes held. The barriers use this stack's line-up, HSE06 edges for the channel, and dielectric-dependent PBE0 edges for the vibrating glass. The channel is two mirrored halves, whose backs are capped with hydrogen and face each other across a gap.", "check_against_measurements": {"summary": "Barriers for holes were compared with 18 photoemission values from three groups, mostly of simple oxides on GaN. A change of insulator within one group's values was 0.63 eV off, against 1.03 eV for predicting no change, but among the metal oxides alone it was hardly better than predicting no change. Barriers for electrons failed the same check (1.6 eV off, no better than no change), and oxynitrides, the interface's own dipole and the other properties are unchecked.", "properties": {"barrier for holes": {"bar": "missed, with an error in a change of 0.63 eV, where 0.5 was allowed and predicting no change gives 1.03", "least_change_taken_as_resolved": "0.65 eV"}}, "failed": {"barrier for electrons": "an error in a change of 1.63 eV, against a bar of 0.50 and 1.60 for predicting no change"}}, "known_limit": "Against 12 measured cases on GaN and SiC, ten of this method's conduction edges were within about 0.8 eV, as often high as low. MgO's was about 3 eV too low, and that of an oxide of Al and Ti 1.5 eV too high. So a change in the barrier for electrons between insulators was no better than predicting none.", "caveats": ["By our own rule, a cell is partly crystallised if its cations' strongest Bragg peak is over half a perfect crystal's. Glassy ones have 0.15 to 0.4 of it, and some lie between.", "The hybrid's gaps of these glasses can miss those of real films by about 2 eV either way. Silica's is 9.9 eV against a measured 8.9 (Afanas'ev and Stesmans, 2000), and MgO's barriers on GaN are 2.3 eV for holes and 0.1 for electrons, against a measured 1.2 and 2.8 (Supardan and colleagues, 2019)."], "caution": "Some of these results are doubtful; see the notes after them.", "quench_ps": 13.8, "partly_crystallised": false, "strongest_bragg_peak_of_the_cations": 0.441, "barriers_ev": {"electrons": 0.479, "holes": -0.601}, "r2scan_gap_at_one_k_point_ev": 1.158, "largest_force_left_ev_angstrom": 0.069, "structure_from_learned_potential": {"lattice_angstrom": [[9.567, 5.524, 0.0], [-9.567, 5.524, 0.0], [0.0, 0.0, 48.911]], "sites_fractional": [["Ga", 0.0007, 0.5095, 0.561], ["Ga", 0.1633, 0.8396, 0.5771], ["Ga", 0.9784, 0.9793, 0.5728], ["Ga", 0.1572, 0.3268, 0.5742], ["Ga", 0.3221, 0.6566, 0.573], ["Ga", 0.3415, 0.165, 0.576], ["Ga", 0.4937, 0.5022, 0.5719], ["Ga", 0.6829, 0.8333, 0.5721], ["Ga", 0.4889, 0.9806, 0.5757], ["Ga", 0.6734, 0.3499, 0.5746], ["Ga", 0.8299, 0.6835, 0.5728], ["Ga", 0.8197, 0.1623, 0.579], ["N", 0.1692, 0.6771, 0.559], ["N", 0.3324, 0.9971, 0.5612], ["N", 0.161, 0.1568, 0.5644], ["N", 0.3223, 0.4913, 0.5599], ["N", 0.5012, 0.821, 0.5616], ["N", 0.4985, 0.3361, 0.561], ["N", 0.6595, 0.6606, 0.5581], ["N", 0.8319, 0.0126, 0.5594], ["N", 0.6576, 0.1654, 0.5635], ["N", 0.8343, 0.5139, 0.559], ["N", 0.0023, 0.8326, 0.5586], ["N", 0.9897, 0.3324, 0.5619], ["Ga", 0.1713, 0.6728, 0.519], ["Ga", 0.3335, 0.9998, 0.5214], ["Ga", 0.1667, 0.1643, 0.5219], ["Ga", 0.3323, 0.4991, 0.5202], ["Ga", 0.5009, 0.8326, 0.521], ["Ga", 0.4993, 0.333, 0.521], ["Ga", 0.6656, 0.6658, 0.5191], ["Ga", 0.8332, 0.0024, 0.52], ["Ga", 0.6654, 0.1658, 0.5224], ["Ga", 0.829, 0.5011, 0.5189], ["Ga", 0.0014, 0.833, 0.5197], ["Ga", 0.9981, 0.3283, 0.5202], ["N", 0.0, 0.5, 0.5075], ["N", 0.1667, 0.8333, 0.5075], ["N", 0.0, 0.0, 0.5075], ["N", 0.1667, 0.3333, 0.5075], ["N", 0.3333, 0.6667, 0.5075], ["N", 0.3333, 0.1667, 0.5075], ["N", 0.5, 0.5, 0.5075], ["N", 0.6667, 0.8333, 0.5075], ["N", 0.5, 0.0, 0.5075], ["N", 0.6667, 0.3333, 0.5075], ["N", 0.8333, 0.6667, 0.5075], ["N", 0.8333, 0.1667, 0.5075], ["Ga", 0.0, 0.5, 0.4674], ["Ga", 0.1667, 0.8333, 0.4674], ["Ga", 0.0, 0.0, 0.4674], ["Ga", 0.1667, 0.3333, 0.4674], ["Ga", 0.3333, 0.6667, 0.4674], ["Ga", 0.3333, 0.1667, 0.4674], ["Ga", 0.5, 0.5, 0.4674], ["Ga", 0.6667, 0.8333, 0.4674], ["Ga", 0.5, 0.0, 0.4674], ["Ga", 0.6667, 0.3333, 0.4674], ["Ga", 0.8333, 0.6667, 0.4674], ["Ga", 0.8333, 0.1667, 0.4674], ["N", 0.1667, 0.6667, 0.4544], ["N", 0.3333, 1.0, 0.4544], ["N", 0.1667, 0.1667, 0.4544], ["N", 0.3333, 0.5, 0.4544], ["N", 0.5, 0.8333, 0.4544], ["N", 0.5, 0.3333, 0.4544], ["N", 0.6667, 0.6667, 0.4544], ["N", 0.8333, 1.0, 0.4544], ["N", 0.6667, 0.1667, 0.4544], ["N", 0.8333, 0.5, 0.4544], ["N", 0.0, 0.8333, 0.4544], ["N", 1.0, 0.3333, 0.4544], ["Ga", 0.1667, 0.6667, 0.4144], ["Ga", 0.3333, 1.0, 0.4144], ["Ga", 0.1667, 0.1667, 0.4144], ["Ga", 0.3333, 0.5, 0.4144], ["Ga", 0.5, 0.8333, 0.4144], ["Ga", 0.5, 0.3333, 0.4144], ["Ga", 0.6667, 0.6667, 0.4144], ["Ga", 0.8333, 1.0, 0.4144], ["Ga", 0.6667, 0.1667, 0.4144], ["Ga", 0.8333, 0.5, 0.4144], ["Ga", 0.0, 0.8333, 0.4144], ["Ga", 1.0, 0.3333, 0.4144], ["N", 0.0, 0.5, 0.4013], ["N", 0.1667, 0.8333, 0.4013], ["N", 0.0, 0.0, 0.4013], ["N", 0.1667, 0.3333, 0.4013], ["N", 0.3333, 0.6667, 0.4013], ["N", 0.3333, 0.1667, 0.4013], ["N", 0.5, 0.5, 0.4013], ["N", 0.6667, 0.8333, 0.4013], ["N", 0.5, 0.0, 0.4013], ["N", 0.6667, 0.3333, 0.4013], ["N", 0.8333, 0.6667, 0.4013], ["N", 0.8333, 0.1667, 0.4013], ["Ga", 0.0, 0.5, 0.3612], ["Ga", 0.1667, 0.8333, 0.3612], ["Ga", 0.0, 0.0, 0.3612], ["Ga", 0.1667, 0.3333, 0.3612], ["Ga", 0.3333, 0.6667, 0.3612], ["Ga", 0.3333, 0.1667, 0.3612], ["Ga", 0.5, 0.5, 0.3612], ["Ga", 0.6667, 0.8333, 0.3612], ["Ga", 0.5, 0.0, 0.3612], ["Ga", 0.6667, 0.3333, 0.3612], ["Ga", 0.8333, 0.6667, 0.3612], ["Ga", 0.8333, 0.1667, 0.3612], ["N", 0.1667, 0.6667, 0.3482], ["N", 0.3333, 1.0, 0.3482], ["N", 0.1667, 0.1667, 0.3482], ["N", 0.3333, 0.5, 0.3482], ["N", 0.5, 0.8333, 0.3482], ["N", 0.5, 0.3333, 0.3482], ["N", 0.6667, 0.6667, 0.3482], ["N", 0.8333, 1.0, 0.3482], ["N", 0.6667, 0.1667, 0.3482], ["N", 0.8333, 0.5, 0.3482], ["N", 0.0, 0.8333, 0.3482], ["N", 1.0, 0.3333, 0.3482], ["H", 0.3333, 1.0, 0.3273], ["H", 0.1667, 0.1667, 0.3273], ["H", 0.3333, 0.5, 0.3273], ["H", 0.5, 0.8333, 0.3273], ["H", 0.6667, 0.6667, 0.3273], ["H", 0.6667, 0.1667, 0.3273], ["H", 0.8333, 0.5, 0.3273], ["H", 0.0, 0.8333, 0.3273], ["H", 1.0, 0.3333, 0.3273], ["Ga", 0.0055, 0.4927, 0.9974], ["Ga", 0.1728, 0.8362, 0.9976], ["Ga", 0.0016, 0.0118, 0.9969], ["Ga", 0.1679, 0.3343, 0.0088], ["Ga", 0.3387, 0.6782, 0.9934], ["Ga", 0.3433, 0.1648, 0.9993], ["Ga", 0.4944, 0.4976, 0.0001], ["Ga", 0.6693, 0.8288, 0.0002], ["Ga", 0.5338, 0.0145, 0.001], ["Ga", 0.6716, 0.3438, 0.0005], ["Ga", 0.8383, 0.6702, 0.0068], ["Ga", 0.8213, 0.1632, 0.9995], ["N", 0.1689, 0.6678, 0.0108], ["N", 0.3461, 0.9989, 0.0113], ["N", 0.1753, 0.1674, 0.013], ["N", 0.3329, 0.5081, 0.0128], ["N", 0.5055, 0.8345, 0.0126], ["N", 0.5002, 0.3353, 0.0132], ["N", 0.6654, 0.6604, 0.0139], ["N", 0.8336, 0.0004, 0.0129], ["N", 0.6745, 0.1848, 0.0165], ["N", 0.8437, 0.5057, 0.0132], ["N", 0.0058, 0.8427, 0.0113], ["N", 0.9952, 0.324, 0.0145], ["Ga", 0.1676, 0.6666, 0.0513], ["Ga", 0.3355, 0.9994, 0.0522], ["Ga", 0.1677, 0.1643, 0.0536], ["Ga", 0.3356, 0.5044, 0.0534], ["Ga", 0.4996, 0.8327, 0.0525], ["Ga", 0.5001, 0.3331, 0.053], ["Ga", 0.6653, 0.6662, 0.054], ["Ga", 0.8335, 0.0005, 0.0526], ["Ga", 0.6674, 0.1684, 0.0547], ["Ga", 0.8347, 0.4986, 0.0535], ["Ga", 0.0032, 0.8367, 0.0529], ["Ga", 0.9966, 0.332, 0.0541], ["N", 0.0, 0.5, 0.0662], ["N", 0.1667, 0.8333, 0.0662], ["N", 0.0, 0.0, 0.0662], ["N", 0.1667, 0.3333, 0.0662], ["N", 0.3333, 0.6667, 0.0662], ["N", 0.3333, 0.1667, 0.0662], ["N", 0.5, 0.5, 0.0662], ["N", 0.6667, 0.8333, 0.0662], ["N", 0.5, 0.0, 0.0662], ["N", 0.6667, 0.3333, 0.0662], ["N", 0.8333, 0.6667, 0.0662], ["N", 0.8333, 0.1667, 0.0662], ["Ga", 0.0, 0.5, 0.1062], ["Ga", 0.1667, 0.8333, 0.1062], ["Ga", 0.0, 0.0, 0.1062], ["Ga", 0.1667, 0.3333, 0.1062], ["Ga", 0.3333, 0.6667, 0.1062], ["Ga", 0.3333, 0.1667, 0.1062], ["Ga", 0.5, 0.5, 0.1062], ["Ga", 0.6667, 0.8333, 0.1062], ["Ga", 0.5, 0.0, 0.1062], ["Ga", 0.6667, 0.3333, 0.1062], ["Ga", 0.8333, 0.6667, 0.1062], ["Ga", 0.8333, 0.1667, 0.1062], ["N", 0.1667, 0.6667, 0.1193], ["N", 0.3333, 1.0, 0.1193], ["N", 0.1667, 0.1667, 0.1193], ["N", 0.3333, 0.5, 0.1193], ["N", 0.5, 0.8333, 0.1193], ["N", 0.5, 0.3333, 0.1193], ["N", 0.6667, 0.6667, 0.1193], ["N", 0.8333, 1.0, 0.1193], ["N", 0.6667, 0.1667, 0.1193], ["N", 0.8333, 0.5, 0.1193], ["N", 0.0, 0.8333, 0.1193], ["N", 1.0, 0.3333, 0.1193], ["Ga", 0.1667, 0.6667, 0.1593], ["Ga", 0.3333, 1.0, 0.1593], ["Ga", 0.1667, 0.1667, 0.1593], ["Ga", 0.3333, 0.5, 0.1593], ["Ga", 0.5, 0.8333, 0.1593], ["Ga", 0.5, 0.3333, 0.1593], ["Ga", 0.6667, 0.6667, 0.1593], ["Ga", 0.8333, 1.0, 0.1593], ["Ga", 0.6667, 0.1667, 0.1593], ["Ga", 0.8333, 0.5, 0.1593], ["Ga", 0.0, 0.8333, 0.1593], ["Ga", 1.0, 0.3333, 0.1593], ["N", 0.0, 0.5, 0.1724], ["N", 0.1667, 0.8333, 0.1724], ["N", 0.0, 0.0, 0.1724], ["N", 0.1667, 0.3333, 0.1724], ["N", 0.3333, 0.6667, 0.1724], ["N", 0.3333, 0.1667, 0.1724], ["N", 0.5, 0.5, 0.1724], ["N", 0.6667, 0.8333, 0.1724], ["N", 0.5, 0.0, 0.1724], ["N", 0.6667, 0.3333, 0.1724], ["N", 0.8333, 0.6667, 0.1724], ["N", 0.8333, 0.1667, 0.1724], ["Ga", 0.0, 0.5, 0.2124], ["Ga", 0.1667, 0.8333, 0.2124], ["Ga", 0.0, 0.0, 0.2124], ["Ga", 0.1667, 0.3333, 0.2124], ["Ga", 0.3333, 0.6667, 0.2124], ["Ga", 0.3333, 0.1667, 0.2124], ["Ga", 0.5, 0.5, 0.2124], ["Ga", 0.6667, 0.8333, 0.2124], ["Ga", 0.5, 0.0, 0.2124], ["Ga", 0.6667, 0.3333, 0.2124], ["Ga", 0.8333, 0.6667, 0.2124], ["Ga", 0.8333, 0.1667, 0.2124], ["N", 0.1667, 0.6667, 0.2255], ["N", 0.3333, 1.0, 0.2255], ["N", 0.1667, 0.1667, 0.2255], ["N", 0.3333, 0.5, 0.2255], ["N", 0.5, 0.8333, 0.2255], ["N", 0.5, 0.3333, 0.2255], ["N", 0.6667, 0.6667, 0.2255], ["N", 0.8333, 1.0, 0.2255], ["N", 0.6667, 0.1667, 0.2255], ["N", 0.8333, 0.5, 0.2255], ["N", 0.0, 0.8333, 0.2255], ["N", 1.0, 0.3333, 0.2255], ["H", 0.3333, 1.0, 0.2463], ["H", 0.1667, 0.1667, 0.2463], ["H", 0.3333, 0.5, 0.2463], ["H", 0.5, 0.8333, 0.2463], ["H", 0.6667, 0.6667, 0.2463], ["H", 0.6667, 0.1667, 0.2463], ["H", 0.8333, 0.5, 0.2463], ["H", 0.0, 0.8333, 0.2463], ["H", 1.0, 0.3333, 0.2463], ["Sr", 0.1337, 0.3184, 0.9403], ["Sr", 0.0889, 0.3371, 0.8194], ["O", 0.3973, 0.7222, 0.7279], ["O", 0.5578, 0.3396, 0.7965], ["Lu", 0.7958, 0.0004, 0.9446], ["O", 0.1348, 0.3235, 0.6119], ["O", 0.0847, 0.9255, 0.9021], ["O", 0.1534, 0.4075, 0.7148], ["Lu", 0.5155, 0.1659, 0.8713], ["Lu", 0.2964, 0.7844, 0.6321], ["Lu", 0.4194, 0.4367, 0.8798], ["O", 0.8957, 0.1895, 0.9201], ["Sr", 0.5298, 0.6325, 0.6975], ["Lu", 0.0342, 0.9763, 0.8171], ["Lu", 0.5544, 0.4082, 0.6329], ["N", 0.8076, 0.1598, 0.6207], ["N", 0.6464, 0.5161, 0.6704], ["O", 0.6864, 0.7968, 0.9639], ["Sr", 0.188, 0.6148, 0.6939], ["O", 0.2634, 0.8614, 0.6709], ["O", 0.6836, 0.9566, 0.6777], ["O", 0.1694, 0.8529, 0.9593], ["N", 0.4037, 0.3392, 0.7288], ["O", 0.3211, 0.1011, 0.8492], ["Lu", 0.6677, 0.8137, 0.7617], ["Sr", 0.7071, 0.6359, 0.8165], ["N", 0.8582, 0.8897, 0.787], ["N", 0.0209, 0.8003, 0.8421], ["Sr", 0.4401, 0.9599, 0.9414], ["N", 0.5956, 0.3893, 0.8558], ["Sr", 0.118, 0.6399, 0.934], ["O", 0.5516, 0.895, 0.7848], ["Lu", 0.1139, 0.8901, 0.6985], ["Sr", 0.9712, 0.4283, 0.6202], ["O", 0.7771, 0.2339, 0.7906], ["N", 0.1989, 0.1241, 0.7872], ["N", 0.327, 0.3103, 0.6603], ["N", 0.0013, 0.4342, 0.9617], ["N", 0.0122, 0.0625, 0.9595], ["Lu", 0.4967, 0.3403, 0.9392], ["O", 0.3921, 0.9283, 0.8868], ["Sr", 0.3108, 0.4704, 0.7539], ["Lu", 0.8016, 0.187, 0.666], ["Lu", 0.3686, 0.2575, 0.8184], ["N", 0.825, 0.8364, 0.6012], ["N", 0.3597, 0.7056, 0.955], ["O", 0.7478, 0.7742, 0.7242], ["Sr", 0.8957, 0.2701, 0.8753], ["O", 0.8554, 0.5604, 0.7952], ["O", 0.3566, 0.1499, 0.9608], ["Sr", 0.4814, 0.9792, 0.6988], ["Sr", 0.4187, 0.6572, 0.8165], ["N", 0.7193, 0.3955, 0.6118], ["O", 0.0537, 0.9575, 0.6617], ["Lu", 0.7317, 0.3447, 0.8198], ["O", 0.9769, 0.6756, 0.6938], ["O", 0.3337, 0.4162, 0.8366], ["Sr", 0.9004, 0.6996, 0.7503], ["Lu", 0.8076, 0.3108, 0.9405], ["Sr", 0.3159, 0.8113, 0.7642], ["Lu", 0.517, 0.6618, 0.9377], ["Lu", 0.6426, 0.0862, 0.7642], ["O", 0.3007, 0.089, 0.6955], ["N", 0.967, 0.0938, 0.8426], ["O", 0.4922, 0.5329, 0.6101], ["N", 0.7962, 0.0652, 0.7404], ["O", 0.3134, 0.2846, 0.9112], ["N", 0.5995, 0.2044, 0.6669], ["Sr", 0.8793, 0.9135, 0.8795], ["Lu", 0.3115, 0.4747, 0.6341], ["O", 0.6107, 0.7937, 0.8479], ["O", 0.5984, 0.5301, 0.9104], ["O", 0.0781, 0.3082, 0.7725], ["N", 0.4899, 0.1237, 0.7457], ["O", 0.2459, 0.6037, 0.6083], ["Sr", 0.7348, 0.013, 0.8222], ["Lu", 0.4738, 0.2941, 0.6895], ["O", 0.9719, 0.1595, 0.6782], ["O", 0.4002, 0.181, 0.6133], ["O", 0.6607, 0.8736, 0.9107], ["O", 0.0646, 0.0579, 0.7243], ["Lu", 0.7319, 0.4746, 0.891], ["N", 0.4814, 0.9409, 0.614], ["Lu", 0.2659, 0.042, 0.647], ["O", 0.396, 0.6074, 0.8948], ["Lu", 0.0303, 0.6314, 0.8202], ["O", 0.6753, 0.3696, 0.9633], ["O", 0.4578, 0.4789, 0.9629], ["O", 0.9412, 0.4367, 0.8388], ["Lu", 0.2803, 0.0998, 0.7451], ["O", 0.934, 0.413, 0.6683], ["Lu", 0.8431, 0.9792, 0.7058], ["Lu", 0.9976, 0.0951, 0.7639], ["Sr", 0.6191, 0.8381, 0.6346], ["Sr", 0.9176, 0.7368, 0.6391], ["Lu", 0.5067, 0.8124, 0.8818], ["O", 0.2081, 0.6448, 0.8013], ["N", 0.1511, 0.8465, 0.6156], ["O", 0.5444, 0.6168, 0.7805], ["O", 0.6119, 0.2669, 0.9093], ["Lu", 0.1584, 0.0203, 0.9402], ["Lu", 0.1948, 0.913, 0.8698], ["Lu", 0.1754, 0.2486, 0.6966], ["Sr", 0.9365, 0.3482, 0.7435], ["Lu", 0.8035, 0.48, 0.6885], ["O", 0.3752, 0.657, 0.6593], ["Lu", 0.6005, 0.1642, 0.6231], ["Lu", 0.5773, 0.3481, 0.7535], ["N", 0.6794, 0.0815, 0.9672], ["Sr", 0.0033, 0.1018, 0.6316], ["O", 0.1583, 0.8654, 0.7405], ["O", 0.7715, 0.4435, 0.7316], ["O", 0.9056, 0.4644, 0.906], ["O", 0.6728, 0.163, 0.8492]]}, "structure_after_r2scan": {"lattice_angstrom": [[9.567, 5.524, 0.0], [-9.567, 5.524, 0.0], [0.0, 0.0, 48.911]], "sites_fractional": [["Ga", 0.0011, 0.5082, 0.5627], ["Ga", 0.1635, 0.8377, 0.5773], ["Ga", 0.9788, 0.9777, 0.5728], ["Ga", 0.1577, 0.3262, 0.5746], ["Ga", 0.3229, 0.655, 0.5737], ["Ga", 0.3425, 0.1632, 0.5759], ["Ga", 0.4946, 0.5009, 0.5726], ["Ga", 0.6837, 0.8326, 0.5723], ["Ga", 0.4882, 0.9766, 0.5754], ["Ga", 0.6752, 0.3496, 0.575], ["Ga", 0.8308, 0.6826, 0.5736], ["Ga", 0.8205, 0.1614, 0.5793], ["N", 0.1698, 0.6748, 0.5592], ["N", 0.3328, 0.9956, 0.5609], ["N", 0.1616, 0.156, 0.5643], ["N", 0.3232, 0.49, 0.5602], ["N", 0.5014, 0.8181, 0.5612], ["N", 0.4995, 0.3355, 0.561], ["N", 0.6602, 0.6592, 0.5583], ["N", 0.8326, 0.0113, 0.5594], ["N", 0.658, 0.1638, 0.5634], ["N", 0.8355, 0.5134, 0.5591], ["N", 0.0022, 0.831, 0.5586], ["N", 0.9907, 0.3315, 0.5619], ["Ga", 0.1707, 0.672, 0.5195], ["Ga", 0.3333, 0.9995, 0.5215], ["Ga", 0.1666, 0.1641, 0.5222], ["Ga", 0.3324, 0.499, 0.5206], ["Ga", 0.5008, 0.8319, 0.5212], ["Ga", 0.4995, 0.3331, 0.5212], ["Ga", 0.6658, 0.6656, 0.5195], ["Ga", 0.8333, 0.0024, 0.5202], ["Ga", 0.6653, 0.1655, 0.5226], ["Ga", 0.83, 0.5016, 0.5193], ["Ga", 0.0012, 0.8327, 0.5199], ["Ga", 0.998, 0.3288, 0.5206], ["N", 0.0, 0.5, 0.5075], ["N", 0.1667, 0.8333, 0.5075], ["N", 0.0, 0.0, 0.5075], ["N", 0.1667, 0.3333, 0.5075], ["N", 0.3333, 0.6667, 0.5075], ["N", 0.3333, 0.1667, 0.5075], ["N", 0.5, 0.5, 0.5075], ["N", 0.6667, 0.8333, 0.5075], ["N", 0.5, 0.0, 0.5075], ["N", 0.6667, 0.3333, 0.5075], ["N", 0.8333, 0.6667, 0.5075], ["N", 0.8333, 0.1667, 0.5075], ["Ga", 0.0, 0.5, 0.4674], ["Ga", 0.1667, 0.8333, 0.4674], ["Ga", 0.0, 0.0, 0.4674], ["Ga", 0.1667, 0.3333, 0.4674], ["Ga", 0.3333, 0.6667, 0.4674], ["Ga", 0.3333, 0.1667, 0.4674], ["Ga", 0.5, 0.5, 0.4674], ["Ga", 0.6667, 0.8333, 0.4674], ["Ga", 0.5, 0.0, 0.4674], ["Ga", 0.6667, 0.3333, 0.4674], ["Ga", 0.8333, 0.6667, 0.4674], ["Ga", 0.8333, 0.1667, 0.4674], ["N", 0.1667, 0.6667, 0.4544], ["N", 0.3333, 1.0, 0.4544], ["N", 0.1667, 0.1667, 0.4544], ["N", 0.3333, 0.5, 0.4544], ["N", 0.5, 0.8333, 0.4544], ["N", 0.5, 0.3333, 0.4544], ["N", 0.6667, 0.6667, 0.4544], ["N", 0.8333, 1.0, 0.4544], ["N", 0.6667, 0.1667, 0.4544], ["N", 0.8333, 0.5, 0.4544], ["N", 0.0, 0.8333, 0.4544], ["N", 1.0, 0.3333, 0.4544], ["Ga", 0.1667, 0.6667, 0.4144], ["Ga", 0.3333, 1.0, 0.4144], ["Ga", 0.1667, 0.1667, 0.4144], ["Ga", 0.3333, 0.5, 0.4144], ["Ga", 0.5, 0.8333, 0.4144], ["Ga", 0.5, 0.3333, 0.4144], ["Ga", 0.6667, 0.6667, 0.4144], ["Ga", 0.8333, 1.0, 0.4144], ["Ga", 0.6667, 0.1667, 0.4144], ["Ga", 0.8333, 0.5, 0.4144], ["Ga", 0.0, 0.8333, 0.4144], ["Ga", 1.0, 0.3333, 0.4144], ["N", 0.0, 0.5, 0.4013], ["N", 0.1667, 0.8333, 0.4013], ["N", 0.0, 0.0, 0.4013], ["N", 0.1667, 0.3333, 0.4013], ["N", 0.3333, 0.6667, 0.4013], ["N", 0.3333, 0.1667, 0.4013], ["N", 0.5, 0.5, 0.4013], ["N", 0.6667, 0.8333, 0.4013], ["N", 0.5, 0.0, 0.4013], ["N", 0.6667, 0.3333, 0.4013], ["N", 0.8333, 0.6667, 0.4013], ["N", 0.8333, 0.1667, 0.4013], ["Ga", 0.0, 0.5, 0.3612], ["Ga", 0.1667, 0.8333, 0.3612], ["Ga", 0.0, 0.0, 0.3612], ["Ga", 0.1667, 0.3333, 0.3612], ["Ga", 0.3333, 0.6667, 0.3612], ["Ga", 0.3333, 0.1667, 0.3612], ["Ga", 0.5, 0.5, 0.3612], ["Ga", 0.6667, 0.8333, 0.3612], ["Ga", 0.5, 0.0, 0.3612], ["Ga", 0.6667, 0.3333, 0.3612], ["Ga", 0.8333, 0.6667, 0.3612], ["Ga", 0.8333, 0.1667, 0.3612], ["N", 0.1667, 0.6667, 0.3482], ["N", 0.3333, 1.0, 0.3482], ["N", 0.1667, 0.1667, 0.3482], ["N", 0.3333, 0.5, 0.3482], ["N", 0.5, 0.8333, 0.3482], ["N", 0.5, 0.3333, 0.3482], ["N", 0.6667, 0.6667, 0.3482], ["N", 0.8333, 1.0, 0.3482], ["N", 0.6667, 0.1667, 0.3482], ["N", 0.8333, 0.5, 0.3482], ["N", 0.0, 0.8333, 0.3482], ["N", 1.0, 0.3333, 0.3482], ["H", 0.3333, 1.0, 0.3273], ["H", 0.1667, 0.1667, 0.3273], ["H", 0.3333, 0.5, 0.3273], ["H", 0.5, 0.8333, 0.3273], ["H", 0.6667, 0.6667, 0.3273], ["H", 0.6667, 0.1667, 0.3273], ["H", 0.8333, 0.5, 0.3273], ["H", 0.0, 0.8333, 0.3273], ["H", 1.0, 0.3333, 0.3273], ["Ga", 0.005, 0.4921, 0.9971], ["Ga", 0.1717, 0.8365, 0.9972], ["Ga", 0.001, 0.0117, 0.9966], ["Ga", 0.1665, 0.3332, 0.0078], ["Ga", 0.3377, 0.6782, 0.9935], ["Ga", 0.3426, 0.164, 0.9995], ["Ga", 0.4932, 0.4963, 0.0002], ["Ga", 0.6686, 0.8279, 0.0002], ["Ga", 0.5335, 0.0137, 0.0006], ["Ga", 0.6707, 0.3428, 0.0008], ["Ga", 0.8369, 0.6697, 0.0063], ["Ga", 0.8199, 0.1623, 0.9992], ["N", 0.1677, 0.6679, 0.0109], ["N", 0.3457, 0.9981, 0.0114], ["N", 0.175, 0.1672, 0.013], ["N", 0.3317, 0.5069, 0.0128], ["N", 0.5057, 0.8343, 0.0128], ["N", 0.4996, 0.3346, 0.0134], ["N", 0.6643, 0.6594, 0.014], ["N", 0.8327, 0.9997, 0.0129], ["N", 0.6737, 0.1839, 0.0166], ["N", 0.8428, 0.5054, 0.0131], ["N", 0.0046, 0.8421, 0.0114], ["N", 0.9944, 0.3232, 0.0143], ["Ga", 0.1675, 0.6669, 0.0511], ["Ga", 0.3356, 0.9991, 0.0519], ["Ga", 0.1678, 0.1647, 0.0533], ["Ga", 0.3349, 0.5039, 0.0531], ["Ga", 0.4997, 0.8328, 0.0523], ["Ga", 0.4999, 0.3331, 0.053], ["Ga", 0.6652, 0.666, 0.0538], ["Ga", 0.8334, 0.0005, 0.0524], ["Ga", 0.6672, 0.1682, 0.0546], ["Ga", 0.8348, 0.4989, 0.0532], ["Ga", 0.003, 0.8366, 0.0526], ["Ga", 0.9967, 0.3318, 0.0538], ["N", 0.0, 0.5, 0.0662], ["N", 0.1667, 0.8333, 0.0662], ["N", 0.0, 0.0, 0.0662], ["N", 0.1667, 0.3333, 0.0662], ["N", 0.3333, 0.6667, 0.0662], ["N", 0.3333, 0.1667, 0.0662], ["N", 0.5, 0.5, 0.0662], ["N", 0.6667, 0.8333, 0.0662], ["N", 0.5, 0.0, 0.0662], ["N", 0.6667, 0.3333, 0.0662], ["N", 0.8333, 0.6667, 0.0662], ["N", 0.8333, 0.1667, 0.0662], ["Ga", 0.0, 0.5, 0.1062], ["Ga", 0.1667, 0.8333, 0.1062], ["Ga", 0.0, 0.0, 0.1062], ["Ga", 0.1667, 0.3333, 0.1062], ["Ga", 0.3333, 0.6667, 0.1062], ["Ga", 0.3333, 0.1667, 0.1062], ["Ga", 0.5, 0.5, 0.1062], ["Ga", 0.6667, 0.8333, 0.1062], ["Ga", 0.5, 0.0, 0.1062], ["Ga", 0.6667, 0.3333, 0.1062], ["Ga", 0.8333, 0.6667, 0.1062], ["Ga", 0.8333, 0.1667, 0.1062], ["N", 0.1667, 0.6667, 0.1193], ["N", 0.3333, 1.0, 0.1193], ["N", 0.1667, 0.1667, 0.1193], ["N", 0.3333, 0.5, 0.1193], ["N", 0.5, 0.8333, 0.1193], ["N", 0.5, 0.3333, 0.1193], ["N", 0.6667, 0.6667, 0.1193], ["N", 0.8333, 1.0, 0.1193], ["N", 0.6667, 0.1667, 0.1193], ["N", 0.8333, 0.5, 0.1193], ["N", 0.0, 0.8333, 0.1193], ["N", 1.0, 0.3333, 0.1193], ["Ga", 0.1667, 0.6667, 0.1593], ["Ga", 0.3333, 1.0, 0.1593], ["Ga", 0.1667, 0.1667, 0.1593], ["Ga", 0.3333, 0.5, 0.1593], ["Ga", 0.5, 0.8333, 0.1593], ["Ga", 0.5, 0.3333, 0.1593], ["Ga", 0.6667, 0.6667, 0.1593], ["Ga", 0.8333, 1.0, 0.1593], ["Ga", 0.6667, 0.1667, 0.1593], ["Ga", 0.8333, 0.5, 0.1593], ["Ga", 0.0, 0.8333, 0.1593], ["Ga", 1.0, 0.3333, 0.1593], ["N", 0.0, 0.5, 0.1724], ["N", 0.1667, 0.8333, 0.1724], ["N", 0.0, 0.0, 0.1724], ["N", 0.1667, 0.3333, 0.1724], ["N", 0.3333, 0.6667, 0.1724], ["N", 0.3333, 0.1667, 0.1724], ["N", 0.5, 0.5, 0.1724], ["N", 0.6667, 0.8333, 0.1724], ["N", 0.5, 0.0, 0.1724], ["N", 0.6667, 0.3333, 0.1724], ["N", 0.8333, 0.6667, 0.1724], ["N", 0.8333, 0.1667, 0.1724], ["Ga", 0.0, 0.5, 0.2124], ["Ga", 0.1667, 0.8333, 0.2124], ["Ga", 0.0, 0.0, 0.2124], ["Ga", 0.1667, 0.3333, 0.2124], ["Ga", 0.3333, 0.6667, 0.2124], ["Ga", 0.3333, 0.1667, 0.2124], ["Ga", 0.5, 0.5, 0.2124], ["Ga", 0.6667, 0.8333, 0.2124], ["Ga", 0.5, 0.0, 0.2124], ["Ga", 0.6667, 0.3333, 0.2124], ["Ga", 0.8333, 0.6667, 0.2124], ["Ga", 0.8333, 0.1667, 0.2124], ["N", 0.1667, 0.6667, 0.2255], ["N", 0.3333, 1.0, 0.2255], ["N", 0.1667, 0.1667, 0.2255], ["N", 0.3333, 0.5, 0.2255], ["N", 0.5, 0.8333, 0.2255], ["N", 0.5, 0.3333, 0.2255], ["N", 0.6667, 0.6667, 0.2255], ["N", 0.8333, 1.0, 0.2255], ["N", 0.6667, 0.1667, 0.2255], ["N", 0.8333, 0.5, 0.2255], ["N", 0.0, 0.8333, 0.2255], ["N", 1.0, 0.3333, 0.2255], ["H", 0.3333, 1.0, 0.2463], ["H", 0.1667, 0.1667, 0.2463], ["H", 0.3333, 0.5, 0.2463], ["H", 0.5, 0.8333, 0.2463], ["H", 0.6667, 0.6667, 0.2463], ["H", 0.6667, 0.1667, 0.2463], ["H", 0.8333, 0.5, 0.2463], ["H", 0.0, 0.8333, 0.2463], ["H", 1.0, 0.3333, 0.2463], ["Sr", 0.1274, 0.3187, 0.9382], ["Sr", 0.0538, 0.324, 0.815], ["O", 0.3941, 0.7169, 0.7284], ["O", 0.5467, 0.3281, 0.7972], ["Lu", 0.7905, 0.9967, 0.9442], ["O", 0.1338, 0.3196, 0.6121], ["O", 0.0722, 0.9197, 0.9027], ["O", 0.1755, 0.4041, 0.7105], ["Lu", 0.5024, 0.1566, 0.8723], ["Lu", 0.2964, 0.7831, 0.6324], ["Lu", 0.4077, 0.4222, 0.8797], ["O", 0.8898, 0.186, 0.9202], ["Sr", 0.5226, 0.6157, 0.6992], ["Lu", 0.0213, 0.9696, 0.818], ["Lu", 0.5566, 0.4041, 0.6338], ["N", 0.8097, 0.1578, 0.6201], ["N", 0.6453, 0.5109, 0.6712], ["O", 0.6858, 0.7935, 0.964], ["Sr", 0.1999, 0.618, 0.6945], ["O", 0.2717, 0.8631, 0.6719], ["O", 0.6791, 0.9389, 0.6768], ["O", 0.1678, 0.8554, 0.9592], ["N", 0.413, 0.3344, 0.7304], ["O", 0.3073, 0.0894, 0.8494], ["Lu", 0.6579, 0.803, 0.762], ["Sr", 0.6869, 0.6206, 0.8176], ["N", 0.8479, 0.8791, 0.7872], ["N", 0.0023, 0.792, 0.844], ["Sr", 0.4362, 0.9591, 0.9412], ["N", 0.5768, 0.3753, 0.8566], ["Sr", 0.1137, 0.6413, 0.9335], ["O", 0.5486, 0.8928, 0.7846], ["Lu", 0.1174, 0.8844, 0.699], ["Sr", 0.9696, 0.4233, 0.6235], ["O", 0.7765, 0.2164, 0.7956], ["N", 0.188, 0.1179, 0.7875], ["N", 0.3297, 0.2971, 0.6592], ["N", 0.0003, 0.4334, 0.9615], ["N", 0.011, 0.0645, 0.9595], ["Lu", 0.4956, 0.3363, 0.9392], ["O", 0.3767, 0.9154, 0.8884], ["Sr", 0.3058, 0.4557, 0.7535], ["Lu", 0.788, 0.1666, 0.6655], ["Lu", 0.3558, 0.248, 0.8189], ["N", 0.8267, 0.8364, 0.6012], ["N", 0.3599, 0.708, 0.9555], ["O", 0.7425, 0.759, 0.7252], ["Sr", 0.8879, 0.2573, 0.8749], ["O", 0.8382, 0.5486, 0.7965], ["O", 0.357, 0.1481, 0.9615], ["Sr", 0.4852, 0.9686, 0.7009], ["Sr", 0.3989, 0.6405, 0.8173], ["N", 0.7239, 0.394, 0.612], ["O", 0.0624, 0.9643, 0.6626], ["Lu", 0.7179, 0.332, 0.8211], ["O", 0.9838, 0.6752, 0.6877], ["O", 0.3198, 0.4061, 0.8372], ["Sr", 0.8999, 0.6972, 0.7535], ["Lu", 0.8038, 0.3096, 0.9401], ["Sr", 0.3146, 0.8064, 0.7657], ["Lu", 0.5132, 0.6573, 0.938], ["Lu", 0.651, 0.0871, 0.765], ["O", 0.297, 0.0897, 0.6967], ["N", 0.95, 0.085, 0.8435], ["O", 0.4928, 0.5304, 0.6108], ["N", 0.7883, 0.0523, 0.7385], ["O", 0.3055, 0.2664, 0.9119], ["N", 0.5839, 0.184, 0.666], ["Sr", 0.8664, 0.8979, 0.8795], ["Lu", 0.3106, 0.4661, 0.6351], ["O", 0.5898, 0.7733, 0.849], ["O", 0.5908, 0.5225, 0.91], ["O", 0.0635, 0.2998, 0.7673], ["N", 0.4929, 0.1192, 0.7464], ["O", 0.2497, 0.601, 0.6089], ["Sr", 0.7154, 0.9963, 0.8237], ["Lu", 0.4806, 0.2882, 0.6911], ["O", 0.9653, 0.1513, 0.6791], ["O", 0.4033, 0.1767, 0.6124], ["O", 0.648, 0.8642, 0.9111], ["O", 0.0594, 0.0435, 0.7243], ["Lu", 0.7251, 0.4678, 0.89], ["N", 0.4826, 0.9325, 0.6132], ["Lu", 0.2796, 0.0533, 0.649], ["O", 0.3804, 0.5909, 0.8967], ["Lu", 0.0137, 0.6247, 0.8215], ["O", 0.6726, 0.3667, 0.9638], ["O", 0.4556, 0.4752, 0.9632], ["O", 0.9252, 0.4321, 0.8408], ["Lu", 0.2822, 0.0975, 0.7465], ["O", 0.9208, 0.3891, 0.6723], ["Lu", 0.8386, 0.9611, 0.7052], ["Lu", 0.9892, 0.0828, 0.7632], ["Sr", 0.6098, 0.8147, 0.6346], ["Sr", 0.9237, 0.7409, 0.6404], ["Lu", 0.4893, 0.796, 0.8828], ["O", 0.1917, 0.6369, 0.8025], ["N", 0.1498, 0.8404, 0.6154], ["O", 0.5289, 0.6087, 0.7816], ["O", 0.6065, 0.2603, 0.91], ["Lu", 0.1597, 0.0278, 0.9392], ["Lu", 0.1814, 0.9037, 0.8706], ["Lu", 0.1747, 0.227, 0.6947], ["Sr", 0.9419, 0.3229, 0.7303], ["Lu", 0.8075, 0.4828, 0.6892], ["O", 0.375, 0.6496, 0.6598], ["Lu", 0.5974, 0.1566, 0.6223], ["Lu", 0.5845, 0.3447, 0.7545], ["N", 0.6771, 0.0788, 0.9676], ["Sr", 0.0006, 0.0955, 0.6316], ["O", 0.1576, 0.8557, 0.7406], ["O", 0.7811, 0.4419, 0.7317], ["O", 0.8996, 0.4621, 0.9066], ["O", 0.6598, 0.1516, 0.8511]]}, "definitions": "The barrier for holes is the channel's valence edge less the insulator's, and that for electrons is the insulator's conduction edge less the channel's. By our own rule, the glass's valence edge passes over one filled level for every 20 anions, which in oxides usually puts it 0.2 to 0.7 eV under the highest, and with nitrogen can put it further. Its conduction edge passes over up to as many empty levels that are spread over fewer than ten atoms.", "notes_on_the_results": {"caveats": ["Half or more of this design's stacks partly crystallised, so its mean barriers aren't those of a wholly amorphous insulator."]}, "run_times": ["r²SCAN and HSE06 on the channel's crystal (4 atoms): 11 s on 16 vCPUs (Intel Xeon).", "melt, quench and vibrations of the glass with PET-MAD, 6 runs (100 atoms): 1,639 to 1,878 s each on 4 vCPUs (AMD EPYC).", "r²SCAN relaxation of the glass in the DFT code, 6 runs (100 atoms): 464 to 709 s each on 16 vCPUs (AMD EPYC, Intel Xeon).", "levels of the glass in the DFT code, once with HSE06 and twice with dielectric-dependent PBE0, 6 runs (100 atoms): 553 to 1,160 s each on 16 vCPUs (AMD EPYC, Intel Xeon).", "melt and quench of the insulator on the channel with PET-MAD, 10 runs (282 atoms): 758 to 1,729 s each on 16 vCPUs (AMD EPYC, Intel Xeon).", "r²SCAN relaxation of the stack in the DFT code, 10 runs (372 atoms): 607 to 1,514 s each on 16 vCPUs (AMD EPYC, Intel Xeon)."]}